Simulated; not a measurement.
{"material": "amorphous Ta₀.₆La₀.₄O₁.₈N₀.₂ on Si", "family": "amorphous insulators on silicon, germanium and other cubic channels", "design": {"channel": "Si", "host": "Ta", "guest": "La", "share": 0.4, "nitrogen": 0.1}, "what": "one periodic stack of amorphous Ta₀.₆La₀.₄O₁.₈N₀.₂ and Si(001), with two interfaces", "formula": "La14Ta21N9O76Si88", "method": "A stack is periodic, with two abrupt interfaces on Si(001), and has no native oxide, interlayer, hydrogen or fixed charge. The insulator has just enough extra anions to take the electrons of the faces' cut bonds. The insulator was melted and quenched between the faces by the learned potential PET-MAD, with every mass set to 25 u, under restraints that keep the channel whole, its back bonds free of anions, the anions apart and the film unpolarised. Then r²SCAN relaxed it for up to about eight steps at one k-point, with the channel's inner planes held, and lined up the two sides by the potentials at their atoms. The insulator's edges are medians over 6 cells of the glass alone, which PET-MAD quenched and r²SCAN relaxed. They are from PBE0 with 1/ε∞ of exact exchange, in one snapshot of PET-MAD's zero-point and 300 K vibrations. The channel's edges are HSE06's at r²SCAN's lattice, with the valence edge raised as spin–orbit coupling raises r²SCAN's. The code is our DFT code, but for the channel's lattice and spin–orbit shift and the glass's ε∞, which are VASP's.", "check_against_measurements": {"summary": "This method failed its check, against internal photoemission from one group on 12 channels and photoemission from seven groups on silicon. Between channels, a change in the insulator's conduction edge over the channel's valence edge was 0.68 eV off (root mean square), where 0.5 was allowed and predicting no change gives 0.70. A change of insulator was 0.69 eV off for electrons, against 0.64, and 0.87 for holes, against 0.92. Without silica, both were about twice as far off as predicting no change. Against internal photoemission, the conduction edges of insulators other than silica lay 0.5 eV too low on silicon, on average, and 0.5 eV too high on germanium. Barriers for holes were 0.7 eV too high on average, and Al₂O₃'s and HfO₂'s on silicon 0.9 to 2.3 eV too high. Nine of the alloy channels weren't compared, SiGe among them. The channel's gap, which the barrier for electrons subtracts, is unchecked, as are the density, the permittivity and the bonds.", "properties": {}}, "caveats": ["The potential feels no long-range field, and it sets where the ions near the interface end up, and so the interface's dipole. Melting eight pairs again in r²SCAN moved their mean barriers by up to 0.7 eV, and the standard errors leave that out.", "A stack has a gap if r²SCAN gives it over 0.3 eV at its one k-point. The others are averaged in, and the mean is unsound if they are the majority.", "By our own rule, a cell is partly crystallised if its cations' strongest Bragg peak is over half a perfect crystal's. Glassy ones have 0.15 to 0.4 of it, and some lie between.", "The hybrid's gaps of these glasses can miss those of real films by about 2 eV either way. Silica's is 9.9 eV against a measured 8.9 (Afanas'ev and Stesmans, 2000)."], "against_photoemission": "This very pair wasn't compared. In the check's Ta₂O₅ on Si, the barrier for holes is 0.53 eV above one group's measured value. Nitrogen moves the valence edge, and this design may miss by another amount.", "this_stack": {"electron_barrier_ev": 0.841, "hole_barrier_ev": 3.047, "r2scan_gap_at_one_k_point_ev": 1.233}, "mean_of_all_stacks": {"electron_barrier_ev": 1.221, "hole_barrier_ev": 2.673, "percent_with_a_gap": 100.0}, "partly_crystallised": false, "strongest_bragg_peak_of_the_cations": 0.273, "mean_atom_of_the_channel_faces": {"bonds_to_insulator_anions": 2.0, "bonds_to_insulator_cations": 0.0, "bonds_along_the_face": 0.0, "share_with_under_four_bonds": 0.0}, "largest_force_left_ev_angstrom": 0.226, "quench_ps": 13.8, "structure_from_learned_potential": {"lattice_angstrom": [[10.88, 0.0, 0.0], [0.0, 10.88, 0.0], [0.0, 0.0, 30.928]], "sites_fractional": [["Si", 0.9756, 0.9932, 0.4327], ["Si", 0.2812, 0.2703, 0.4457], ["Si", 0.9762, 0.4968, 0.4447], ["Si", 0.2634, 0.7849, 0.4383], ["Si", 0.4893, 0.9793, 0.4396], ["Si", 0.7527, 0.3018, 0.4447], ["Si", 0.4774, 0.4957, 0.4371], ["Si", 0.7813, 0.7759, 0.4424], ["Si", 0.1241, 0.3771, 0.4038], ["Si", 0.3795, 0.128, 0.3979], ["Si", 0.1235, 0.8861, 0.3931], ["Si", 0.3637, 0.6326, 0.3952], ["Si", 0.6224, 0.3912, 0.3936], ["Si", 0.8575, 0.1418, 0.3991], ["Si", 0.6301, 0.8717, 0.3968], ["Si", 0.8786, 0.6313, 0.3963], ["Si", 0.0006, 0.253, 0.3554], ["Si", 0.2548, 0.0075, 0.3515], ["Si", 0.0037, 0.7514, 0.3513], ["Si", 0.2432, 0.4979, 0.3536], ["Si", 0.5034, 0.2516, 0.3523], ["Si", 0.7479, 0.0046, 0.3528], ["Si", 0.5016, 0.7491, 0.3524], ["Si", 0.7538, 0.5084, 0.351], ["Si", 0.125, 0.125, 0.3078], ["Si", 0.375, 0.375, 0.3078], ["Si", 0.125, 0.625, 0.3078], ["Si", 0.375, 0.875, 0.3078], ["Si", 0.625, 0.125, 0.3078], ["Si", 0.875, 0.375, 0.3078], ["Si", 0.625, 0.625, 0.3078], ["Si", 0.875, 0.875, 0.3078], ["Si", 0.0, 0.0, 0.2638], ["Si", 0.25, 0.25, 0.2638], ["Si", 0.0, 0.5, 0.2638], ["Si", 0.25, 0.75, 0.2638], ["Si", 0.5, 0.0, 0.2638], ["Si", 0.75, 0.25, 0.2638], ["Si", 0.5, 0.5, 0.2638], ["Si", 0.75, 0.75, 0.2638], ["Si", 0.125, 0.375, 0.2199], ["Si", 0.375, 0.125, 0.2199], ["Si", 0.125, 0.875, 0.2199], ["Si", 0.375, 0.625, 0.2199], ["Si", 0.625, 0.375, 0.2199], ["Si", 0.875, 0.125, 0.2199], ["Si", 0.625, 0.875, 0.2199], ["Si", 0.875, 0.625, 0.2199], ["Si", 0.0, 0.25, 0.1759], ["Si", 0.25, 0.0, 0.1759], ["Si", 0.0, 0.75, 0.1759], ["Si", 0.25, 0.5, 0.1759], ["Si", 0.5, 0.25, 0.1759], ["Si", 0.75, 0.0, 0.1759], ["Si", 0.5, 0.75, 0.1759], ["Si", 0.75, 0.5, 0.1759], ["Si", 0.125, 0.125, 0.1319], ["Si", 0.375, 0.375, 0.1319], ["Si", 0.125, 0.625, 0.1319], ["Si", 0.375, 0.875, 0.1319], ["Si", 0.625, 0.125, 0.1319], ["Si", 0.875, 0.375, 0.1319], ["Si", 0.625, 0.625, 0.1319], ["Si", 0.875, 0.875, 0.1319], ["Si", 0.9966, 0.0002, 0.0862], ["Si", 0.246, 0.2501, 0.0875], ["Si", 0.9972, 0.5065, 0.0843], ["Si", 0.2486, 0.7464, 0.0883], ["Si", 0.502, 0.0022, 0.0863], ["Si", 0.7522, 0.2444, 0.089], ["Si", 0.4992, 0.5036, 0.0894], ["Si", 0.7476, 0.7499, 0.0846], ["Si", 0.1254, 0.3755, 0.0417], ["Si", 0.3651, 0.1202, 0.0432], ["Si", 0.1169, 0.8635, 0.0447], ["Si", 0.375, 0.6227, 0.0441], ["Si", 0.6215, 0.3701, 0.0498], ["Si", 0.8624, 0.1168, 0.0408], ["Si", 0.629, 0.8833, 0.0395], ["Si", 0.8655, 0.6259, 0.0356], ["Si", 0.9688, 0.2686, 0.0036], ["Si", 0.2506, 0.9761, 0.0013], ["Si", 0.9746, 0.7778, 0.9927], ["Si", 0.2782, 0.4748, 0.9975], ["Si", 0.4809, 0.2663, 0.0064], ["Si", 0.769, 0.9786, 0.987], ["Si", 0.4729, 0.7793, 0.0027], ["Si", 0.7496, 0.4636, 0.9993], ["La", 0.4423, 0.4717, 0.6295], ["Ta", 0.3192, 0.936, 0.8432], ["O", 0.5054, 0.4231, 0.5596], ["N", 0.1595, 0.9887, 0.56], ["O", 0.6176, 0.1199, 0.5684], ["O", 0.778, 0.6959, 0.9253], ["O", 0.2147, 0.2585, 0.6758], ["O", 0.0713, 0.7502, 0.6345], ["O", 0.7136, 0.013, 0.9398], ["O", 0.2579, 0.6978, 0.5776], ["O", 0.3848, 0.8711, 0.4543], ["Ta", 0.9799, 0.336, 0.9065], ["O", 0.8599, 0.3653, 0.9855], ["Ta", 0.182, 0.6485, 0.8117], ["N", 0.1013, 0.6463, 0.8649], ["O", 0.0325, 0.7285, 0.9452], ["Ta", 0.9368, 0.6701, 0.8889], ["O", 0.0508, 0.0599, 0.4724], ["O", 0.4537, 0.6953, 0.6341], ["O", 0.227, 0.5356, 0.9544], ["O", 0.6534, 0.5543, 0.6216], ["O", 0.244, 0.5444, 0.6542], ["La", 0.6844, 0.5198, 0.5329], ["O", 0.2631, 0.7486, 0.7034], ["O", 0.8946, 0.4115, 0.7329], ["Ta", 0.3472, 0.1831, 0.7009], ["O", 0.6542, 0.3386, 0.8801], ["La", 0.6267, 0.0416, 0.7549], ["O", 0.4014, 0.1329, 0.6049], ["O", 0.0751, 0.2707, 0.7812], ["O", 0.9106, 0.213, 0.8707], ["O", 0.8837, 0.8871, 0.4534], ["Ta", 0.3397, 0.8704, 0.7395], ["O", 0.0403, 0.2496, 0.5534], ["O", 0.2738, 0.2101, 0.4933], ["Ta", 0.6126, 0.6814, 0.7325], ["O", 0.2246, 0.8172, 0.7873], ["O", 0.6721, 0.2977, 0.489], ["La", 0.2547, 0.7253, 0.9257], ["O", 0.0097, 0.0356, 0.8251], ["N", 0.5581, 0.5314, 0.7111], ["N", 0.3651, 0.2632, 0.7548], ["O", 0.0097, 0.5712, 0.488], ["O", 0.6453, 0.1357, 0.8261], ["O", 0.1859, 0.8879, 0.8799], ["O", 0.0197, 0.2292, 0.9544], ["La", 0.6901, 0.931, 0.5377], ["O", 0.5033, 0.8259, 0.7196], ["O", 0.427, 0.9156, 0.5509], ["O", 0.8323, 0.3541, 0.8109], ["O", 0.18, 0.0131, 0.9581], ["Ta", 0.6243, 0.7272, 0.623], ["O", 0.9782, 0.3454, 0.6476], ["La", 0.4087, 0.7155, 0.5238], ["O", 0.8942, 0.0134, 0.5442], ["Ta", 0.2428, 0.7145, 0.6417], ["Ta", 0.4556, 0.597, 0.8347], ["O", 0.8151, 0.766, 0.6074], ["O", 0.8512, 0.1042, 0.7645], ["O", 0.4776, 0.5149, 0.8949], ["Ta", 0.8866, 0.5245, 0.7814], ["O", 0.5543, 0.2277, 0.9619], ["O", 0.7726, 0.6367, 0.757], ["O", 0.7161, 0.8939, 0.7945], ["Ta", 0.5188, 0.3457, 0.9173], ["O", 0.5271, 0.5657, 0.4802], ["O", 0.8603, 0.5976, 0.8376], ["O", 0.3458, 0.7231, 0.8525], ["O", 0.216, 0.7374, 0.4857], ["N", 0.5168, 0.725, 0.9539], ["N", 0.6429, 0.2821, 0.7524], ["O", 0.1213, 0.3569, 0.8789], ["O", 0.8182, 0.4021, 0.5795], ["O", 0.302, 0.8916, 0.6361], ["O", 0.3547, 0.869, 0.9873], ["O", 0.918, 0.4929, 0.9109], ["Ta", 0.9052, 0.7397, 0.6609], ["O", 0.8653, 0.3978, 0.4579], ["La", 0.767, 0.3986, 0.6716], ["O", 0.5582, 0.0309, 0.4825], ["O", 0.9013, 0.8342, 0.8684], ["La", 0.6585, 0.9226, 0.874], ["La", 0.9162, 0.8684, 0.7857], ["O", 0.52, 0.6734, 0.7853], ["Ta", 0.5836, 0.0923, 0.6285], ["N", 0.0473, 0.5881, 0.7732], ["La", 0.4858, 0.2317, 0.5214], ["Ta", 0.0411, 0.085, 0.5325], ["Ta", 0.6667, 0.302, 0.8181], ["La", 0.064, 0.7076, 0.5409], ["O", 0.9256, 0.8377, 0.7091], ["O", 0.7393, 0.7349, 0.4903], ["N", 0.3063, 0.5232, 0.8076], ["Ta", 0.9813, 0.3794, 0.5889], ["O", 0.9158, 0.5756, 0.6716], ["O", 0.534, 0.4267, 0.8081], ["O", 0.6231, 0.9243, 0.6213], ["O", 0.2813, 0.0183, 0.7184], ["O", 0.4273, 0.9412, 0.7887], ["O", 0.4506, 0.9462, 0.88], ["La", 0.0199, 0.9968, 0.9101], ["Ta", 0.316, 0.9867, 0.5878], ["O", 0.2632, 0.0908, 0.8354], ["O", 0.7088, 0.7388, 0.6807], ["Ta", 0.9469, 0.1828, 0.8053], ["O", 0.059, 0.5235, 0.5774], ["N", 0.903, 0.9068, 0.9774], ["Ta", 0.5049, 0.3776, 0.7431], ["O", 0.4077, 0.2696, 0.8851], ["O", 0.6568, 0.4784, 0.956], ["O", 0.6037, 0.727, 0.5608], ["O", 0.4663, 0.3194, 0.6815], ["O", 0.3911, 0.3782, 0.454], ["La", 0.267, 0.2975, 0.8264], ["O", 0.7021, 0.1953, 0.6498], ["Ta", 0.6205, 0.6313, 0.9213], ["O", 0.392, 0.3757, 0.9811], ["O", 0.4958, 0.0813, 0.6845], ["O", 0.596, 0.6957, 0.864], ["La", 0.099, 0.4227, 0.7065]]}, "structure_after_r2scan": {"lattice_angstrom": [[10.88, 0.0, 0.0], [0.0, 10.88, 0.0], [0.0, 0.0, 30.928]], "sites_fractional": [["Si", 0.9726, 0.984, 0.4322], ["Si", 0.2751, 0.2622, 0.4473], ["Si", 0.9712, 0.4971, 0.4464], ["Si", 0.2681, 0.7766, 0.4378], ["Si", 0.489, 0.9792, 0.4369], ["Si", 0.7556, 0.2939, 0.4436], ["Si", 0.4783, 0.479, 0.4393], ["Si", 0.7641, 0.7832, 0.4392], ["Si", 0.1223, 0.3768, 0.4058], ["Si", 0.373, 0.1268, 0.3977], ["Si", 0.1214, 0.8761, 0.3935], ["Si", 0.3693, 0.6242, 0.3964], ["Si", 0.6218, 0.3831, 0.3937], ["Si", 0.8617, 0.1384, 0.3989], ["Si", 0.6252, 0.8766, 0.392], ["Si", 0.8714, 0.6306, 0.3981], ["Si", 0.0014, 0.2539, 0.3554], ["Si", 0.2507, 0.0027, 0.3517], ["Si", 0.9992, 0.7462, 0.3514], ["Si", 0.243, 0.4958, 0.3542], ["Si", 0.5, 0.2481, 0.352], ["Si", 0.75, 0.0065, 0.3514], ["Si", 0.4991, 0.7456, 0.3513], ["Si", 0.7513, 0.5056, 0.3514], ["Si", 0.125, 0.125, 0.3078], ["Si", 0.375, 0.375, 0.3078], ["Si", 0.125, 0.625, 0.3078], ["Si", 0.375, 0.875, 0.3078], ["Si", 0.625, 0.125, 0.3078], ["Si", 0.875, 0.375, 0.3078], ["Si", 0.625, 0.625, 0.3078], ["Si", 0.875, 0.875, 0.3078], ["Si", 0.0, 0.0, 0.2638], ["Si", 0.25, 0.25, 0.2638], ["Si", 0.0, 0.5, 0.2638], ["Si", 0.25, 0.75, 0.2638], ["Si", 0.5, 0.0, 0.2638], ["Si", 0.75, 0.25, 0.2638], ["Si", 0.5, 0.5, 0.2638], ["Si", 0.75, 0.75, 0.2638], ["Si", 0.125, 0.375, 0.2199], ["Si", 0.375, 0.125, 0.2199], ["Si", 0.125, 0.875, 0.2199], ["Si", 0.375, 0.625, 0.2199], ["Si", 0.625, 0.375, 0.2199], ["Si", 0.875, 0.125, 0.2199], ["Si", 0.625, 0.875, 0.2199], ["Si", 0.875, 0.625, 0.2199], ["Si", 0.0, 0.25, 0.1759], ["Si", 0.25, 0.0, 0.1759], ["Si", 0.0, 0.75, 0.1759], ["Si", 0.25, 0.5, 0.1759], ["Si", 0.5, 0.25, 0.1759], ["Si", 0.75, 0.0, 0.1759], ["Si", 0.5, 0.75, 0.1759], ["Si", 0.75, 0.5, 0.1759], ["Si", 0.125, 0.125, 0.1319], ["Si", 0.375, 0.375, 0.1319], ["Si", 0.125, 0.625, 0.1319], ["Si", 0.375, 0.875, 0.1319], ["Si", 0.625, 0.125, 0.1319], ["Si", 0.875, 0.375, 0.1319], ["Si", 0.625, 0.625, 0.1319], ["Si", 0.875, 0.875, 0.1319], ["Si", 0.0002, 0.9971, 0.0865], ["Si", 0.248, 0.2489, 0.0873], ["Si", 0.9995, 0.5049, 0.0847], ["Si", 0.2511, 0.745, 0.0885], ["Si", 0.5034, 0.0017, 0.0868], ["Si", 0.7552, 0.2421, 0.0893], ["Si", 0.5012, 0.5018, 0.0903], ["Si", 0.7513, 0.7484, 0.0854], ["Si", 0.1307, 0.3782, 0.0415], ["Si", 0.3685, 0.1194, 0.0426], ["Si", 0.1213, 0.8611, 0.0444], ["Si", 0.3814, 0.6233, 0.045], ["Si", 0.6236, 0.3687, 0.0511], ["Si", 0.8709, 0.1177, 0.041], ["Si", 0.6369, 0.8853, 0.0415], ["Si", 0.8716, 0.6264, 0.0358], ["Si", 0.9765, 0.2703, 0.0037], ["Si", 0.26, 0.9689, 0.0018], ["Si", 0.9835, 0.7746, 0.9914], ["Si", 0.285, 0.479, 0.9985], ["Si", 0.4837, 0.2684, 0.0069], ["Si", 0.7801, 0.9784, 0.9898], ["Si", 0.487, 0.776, 0.0049], ["Si", 0.756, 0.4617, 0.0026], ["La", 0.4528, 0.4479, 0.6275], ["Ta", 0.3409, 0.9281, 0.8399], ["O", 0.5303, 0.3842, 0.5623], ["N", 0.2119, 0.9777, 0.5546], ["O", 0.6574, 0.1027, 0.5655], ["O", 0.804, 0.6787, 0.927], ["O", 0.2765, 0.2722, 0.6665], ["O", 0.1045, 0.7383, 0.6288], ["O", 0.7194, 0.0155, 0.9431], ["O", 0.3011, 0.6895, 0.5768], ["O", 0.3865, 0.8698, 0.4526], ["Ta", 0.9992, 0.3181, 0.902], ["O", 0.8647, 0.3646, 0.9889], ["Ta", 0.2148, 0.6426, 0.8129], ["N", 0.1243, 0.6427, 0.8644], ["O", 0.0476, 0.7307, 0.9439], ["Ta", 0.9554, 0.6583, 0.8871], ["O", 0.0586, 0.0468, 0.4696], ["O", 0.4775, 0.6795, 0.6373], ["O", 0.241, 0.5412, 0.9545], ["O", 0.6697, 0.5304, 0.6247], ["O", 0.2678, 0.5399, 0.6561], ["La", 0.699, 0.4814, 0.5348], ["O", 0.2878, 0.7467, 0.7029], ["O", 0.9266, 0.4015, 0.7319], ["Ta", 0.3914, 0.1869, 0.6982], ["O", 0.6964, 0.3176, 0.8825], ["La", 0.6548, 0.0332, 0.7513], ["O", 0.4416, 0.1221, 0.603], ["O", 0.1057, 0.2475, 0.7797], ["O", 0.9415, 0.1786, 0.8678], ["O", 0.8718, 0.8872, 0.4544], ["Ta", 0.3715, 0.8673, 0.7369], ["O", 0.0508, 0.2201, 0.5563], ["O", 0.2588, 0.1969, 0.4942], ["Ta", 0.6631, 0.6954, 0.7367], ["O", 0.2555, 0.8111, 0.7865], ["O", 0.6788, 0.2826, 0.489], ["La", 0.2741, 0.7292, 0.926], ["O", 0.0462, 0.0067, 0.8191], ["N", 0.6166, 0.5293, 0.719], ["N", 0.3948, 0.277, 0.7505], ["O", 0.9989, 0.5686, 0.4914], ["O", 0.6798, 0.1179, 0.826], ["O", 0.2073, 0.8842, 0.8764], ["O", 0.0251, 0.228, 0.9541], ["La", 0.7308, 0.9096, 0.5394], ["O", 0.5319, 0.821, 0.7176], ["O", 0.4761, 0.9043, 0.5528], ["O", 0.8711, 0.339, 0.8123], ["O", 0.1939, 0.9943, 0.9563], ["Ta", 0.6472, 0.7027, 0.6239], ["O", 0.013, 0.3245, 0.6481], ["La", 0.4477, 0.7193, 0.5156], ["O", 0.9489, 0.9695, 0.5452], ["Ta", 0.2792, 0.7081, 0.6402], ["Ta", 0.4882, 0.593, 0.8347], ["O", 0.8415, 0.7417, 0.6037], ["O", 0.8766, 0.0781, 0.7641], ["O", 0.5156, 0.5079, 0.8944], ["Ta", 0.9241, 0.5101, 0.7807], ["O", 0.5611, 0.2287, 0.9632], ["O", 0.8284, 0.6346, 0.7554], ["O", 0.7351, 0.848, 0.7705], ["Ta", 0.5552, 0.3385, 0.9153], ["O", 0.5367, 0.5403, 0.483], ["O", 0.8827, 0.5837, 0.8368], ["O", 0.3732, 0.7175, 0.8523], ["O", 0.2335, 0.7225, 0.4858], ["N", 0.539, 0.7256, 0.9562], ["N", 0.6802, 0.271, 0.7544], ["O", 0.147, 0.3331, 0.8784], ["O", 0.8502, 0.3992, 0.583], ["O", 0.3311, 0.8862, 0.6373], ["O", 0.3683, 0.8645, 0.9893], ["O", 0.9465, 0.4771, 0.9089], ["Ta", 0.9388, 0.7247, 0.6557], ["O", 0.8608, 0.396, 0.4596], ["La", 0.7945, 0.3825, 0.6707], ["O", 0.5611, 0.0263, 0.4796], ["O", 0.9134, 0.8217, 0.867], ["La", 0.6689, 0.926, 0.8804], ["La", 0.9457, 0.8467, 0.7775], ["O", 0.5525, 0.667, 0.7859], ["Ta", 0.6245, 0.0782, 0.6254], ["N", 0.0859, 0.5712, 0.7737], ["La", 0.497, 0.2035, 0.5199], ["Ta", 0.0808, 0.0653, 0.5298], ["Ta", 0.7044, 0.2865, 0.8183], ["La", 0.0972, 0.6867, 0.544], ["O", 0.9657, 0.8248, 0.7033], ["O", 0.6968, 0.7557, 0.4851], ["N", 0.3388, 0.5161, 0.8111], ["Ta", 0.0124, 0.3598, 0.5895], ["O", 0.9538, 0.5618, 0.6677], ["O", 0.5756, 0.4177, 0.8101], ["O", 0.6558, 0.9083, 0.6211], ["O", 0.3233, 0.0233, 0.7175], ["O", 0.4592, 0.9296, 0.7881], ["O", 0.4656, 0.9409, 0.8804], ["La", 0.0334, 0.9779, 0.9089], ["Ta", 0.3576, 0.9734, 0.5873], ["O", 0.2941, 0.0846, 0.8301], ["O", 0.742, 0.7279, 0.6789], ["Ta", 0.9809, 0.155, 0.8036], ["O", 0.1077, 0.492, 0.5762], ["N", 0.9093, 0.9023, 0.9762], ["Ta", 0.5501, 0.3799, 0.744], ["O", 0.4447, 0.2673, 0.8809], ["O", 0.6685, 0.4729, 0.9576], ["O", 0.628, 0.6978, 0.5625], ["O", 0.5245, 0.3187, 0.6814], ["O", 0.3908, 0.3632, 0.4573], ["La", 0.2959, 0.2912, 0.8241], ["O", 0.7473, 0.174, 0.648], ["Ta", 0.6408, 0.6293, 0.9236], ["O", 0.3945, 0.3767, 0.9843], ["O", 0.5361, 0.0812, 0.6828], ["O", 0.6182, 0.7017, 0.8673], ["La", 0.1314, 0.4176, 0.7032]]}, "definitions": "The barrier for holes is the channel's valence edge less the insulator's, and that for electrons is the insulator's conduction edge less the channel's. By our own rule, the glass's valence edge passes over one filled level for every 20 anions, which in oxides usually puts it 0.2 to 0.7 eV under the highest, and with nitrogen can put it further. Its conduction edge passes over up to as many empty levels that are spread over fewer than ten atoms.", "run_times": ["r²SCAN and HSE06 on the channel's crystal in our DFT code (8 atoms): 26 s on 16 vCPUs (Intel Xeon).", "melt, quench and vibrations of the glass with PET-MAD, 6 runs (96 atoms): 1,421 to 2,317 s each on 4 vCPUs (AMD EPYC).", "r²SCAN relaxation of the glass in our DFT code, 6 runs (96 atoms): 282 to 469 s each on 16 vCPUs (AMD EPYC, Intel Xeon).", "levels of the glass in our DFT code, once with HSE06 and twice with dielectric-dependent PBE0, 6 runs (96 atoms): 213 to 388 s each on 16 vCPUs (AMD EPYC).", "melt and quench of the insulator on the channel with PET-MAD, 10 runs (208 atoms): 756 to 1,163 s each on 16 vCPUs (AMD EPYC).", "r²SCAN relaxation of the stack in our DFT code, 10 runs (208 atoms): 144 to 258 s each on 16 vCPUs (AMD EPYC, Intel Xeon)."]}